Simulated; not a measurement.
{"formula": "SrAlIO6", "space_group": "P-31c", "property": "lattice thermal conductivity", "of": {"temperature_K": 300}, "method": {"name": "the phonons' Boltzmann equation with three-phonon, four-phonon and isotope scattering, and wave-like tunnelling between branches, on forces from r²SCAN", "program": "The DFT code, phono3py 4.13 and FourPhonon 1.3, with our own scripts for the force constants", "known_error": "In our test of r²SCAN near 300 K on 44 crystals that are bonded in three dimensions, it lay typically 13% above single crystals' measured values and 50% above polycrystals', and one in ten was off by a factor of 2."}, "notes": ["The crystal is taken as perfectly ordered, and any mixing of its elements on one kind of site, as in a solid solution, would usually lower the conductivity, and greatly if their masses differ widely.", "The conductivity is a mean over directions, for the perfect lattice as it is at 0 K, whether or not that survives to this temperature.", "The force constants were fitted to the forces in 78 randomly displaced supercells, with Born charges found by perturbation theory with r²SCAN.", "The strongest bonds set the cubic forces' share, which says little of a loosely held atom.", "The carriers' medians are weighted by the heat that each mode carries, and that of the free path needn't be the product of the other two. These medians follow whichever modes still carry the heat, so more scattering can raise them.", "Branches are counted from the lowest at each wavevector.", "The phonons' mesh has 405 wavevectors, and a listed mode's share of the heat is that of all its equivalent wavevectors together. The modes nearest Γ also stand for the longer waves that the mesh misses, so their shares, and those of the lowest frequencies, depend on the mesh.", "Tunnelling between branches is in the conductivity, and is left out of the shares of the heat and of the medians.", "Wavevectors q are in the reciprocal axes of the conventional cell.", "The values leave out spin–orbit coupling.", "The remaining notes are on the crystal's structure and ground state.", "The gap in r²SCAN is typically 20 to 30% too narrow, by our tests."], "values": {"conductivity_W_per_m_K": 8.7, "conductivity_by_axis_W_per_m_K": {"a": 10, "b": 10, "c": 5.3}, "isotopically_pure_conductivity_W_per_m_K": 8.8, "conductivity_in_100_nm_grains_W_per_m_K": 5.9, "conductivity_by_axis_within_one_100_nm_grain_W_per_m_K": {"a": 7.2, "b": 7.2, "c": 3.4}, "frequency_below_which_heat_is_carried_in_100_nm_grains_cm-1": {"50%": 89, "90%": 234}, "percent_of_heat_by_the_lowest_three_branches_in_100_nm_grains": 48, "lattice_thermal_diffusivity_mm2_per_s": 3.9, "isochoric_heat_capacity_MJ_per_m3_K": 2.22, "heat_carriers": {"median_free_path_nm": 32, "median_speed_km_per_s": 3.1, "median_lifetime_ps": 11, "percent_of_heat_capacity_that_carries_half_the_heat": 1.9}, "frequency_below_which_heat_is_carried_cm-1": {"50%": 76, "90%": 186}, "percent_of_heat_by_frequency_cm-1": {"0 to 50": 17, "50 to 100": 55, "100 to 150": 14, "150 to 200": 6, "200 to 250": 3, "250 to 300": 1, "300 to 350": 1, "over 350": 5}, "percent_of_heat_by_branch": {"1": 15, "2": 18, "3": 26, "4": 7, "5": 9, "6": 5, "7 to 54": 20}, "modes_that_carry_the_most_heat": [{"branch": 3, "at": "q = (1/9, 0, 0)", "equivalent_wavevectors": 6, "frequency_cm-1": 60, "speed_km_per_s": 6.8, "lifetime_ps": 33, "percent_of_heat": 9.1}, {"branch": 3, "at": "q = (1/9, 0, 1/5)", "equivalent_wavevectors": 12, "frequency_cm-1": 66, "speed_km_per_s": 6.4, "lifetime_ps": 15, "percent_of_heat": 5.8}, {"branch": 2, "at": "q = (1/9, 0, 1/5)", "equivalent_wavevectors": 12, "frequency_cm-1": 38, "speed_km_per_s": 4.1, "lifetime_ps": 24, "percent_of_heat": 3.8}, {"branch": 1, "at": "q = (1/9, 0, 1/5)", "equivalent_wavevectors": 12, "frequency_cm-1": 34, "speed_km_per_s": 3.5, "lifetime_ps": 26, "percent_of_heat": 3.0}, {"branch": 3, "at": "q = (0, 0, 1/5)", "equivalent_wavevectors": 2, "frequency_cm-1": 32, "speed_km_per_s": 5.1, "lifetime_ps": 80, "percent_of_heat": 3.0}, {"branch": 5, "at": "q = (1/9, 0, 2/5)", "equivalent_wavevectors": 12, "frequency_cm-1": 80, "speed_km_per_s": 5.2, "lifetime_ps": 10, "percent_of_heat": 2.0}, {"branch": 2, "at": "q = (1/9, 0, 0)", "equivalent_wavevectors": 6, "frequency_cm-1": 36, "speed_km_per_s": 4.2, "lifetime_ps": 17, "percent_of_heat": 1.8}, {"branch": 2, "at": "q = (1/9, 0, 2/5)", "equivalent_wavevectors": 12, "frequency_cm-1": 53, "speed_km_per_s": 3.4, "lifetime_ps": 19, "percent_of_heat": 1.6}], "heat_capacity_weighted_anharmonic_linewidth_percent_of_frequency": 1.0, "cubic_forces_at_classical_thermal_displacements_percent_of_harmonic": 12, "four_phonon_percent_of_heat_carrying_phonons_scattering": 4, "tunnelling_percent_of_conductivity": 3}, "structure": {"cell": {"a": 5.035, "c": 10.849}, "sites": [["Sr", "2b", 0, 0, 0], ["Al", "2c", "1/3", "2/3", 0.25], ["I", "2d", "2/3", "1/3", 0.25], ["O", "12i", 0.0043, 0.3825, 0.6523]], "relaxed_in": "r²SCAN", "starting_structure": "a calculated one from the Alexandria database"}, "ground_state": {"method": "r²SCAN", "program": "dft", "energy_above_hull_meV_per_atom": 0, "magnetic_order": "none"}, "notes_on_the_results": {"notes": ["The conductivity would be 4% higher without four-phonon scattering, and unchanged in the relaxation-time approximation.", "Our own correction for the longest sound waves, which phono3py's mesh samples poorly, gives 12% of the conductivity.", "The grains' walls are taken to scatter every phonon. The conductivity in grains includes 0.22 W/(m K) of tunnelling, which was calculated again with the walls' scattering added to the modes' widths. The values by axis within one grain include tunnelling.", "By the fitted force constants, the lowest optical mode at Γ is 72 cm⁻¹, moving the atoms mostly perpendicular to c, with 51% of its kinetic energy on I, 39% on O and 10% on Al; and the lowest mode of the waves that double the cell, at A, is 45 cm⁻¹, moving the atoms mostly perpendicular to c, with 40% of its kinetic energy on I, 30% on O and 21% on Sr. A mode can be low because its atoms are heavy, so these shares needn't show which atom is held most loosely.", "A separate calculation of its harmonic spectrum, by frozen waves, found no imaginary mode at its own wavevectors."]}, "run_times": {"this_property": ["Drawing of randomly displaced supercells: 3 s on 4 vCPUs (Intel Xeon).", "r²SCAN single point, 42 runs: from 14 s (54 atoms, 3 k-points) to 38 s (90 atoms, 2 k-points) on 4 vCPUs (Intel Xeon), summing to 18 min.", "r²SCAN single point, 40 runs: from 4 s (72 atoms, 4 k-points) to 33 s (90 atoms, 6 k-points) on 16 vCPUs, summing to 8.4 min.", "r²SCAN DFPT permittivity and Born charges with their ground state (18 atoms, 48 k-points, further k-points of its own for the field's response): 21 s on 16 vCPUs (Intel Xeon).", "phono3py and FourPhonon, phonon Boltzmann transport with three-phonon scattering and randomly sampled four-phonon processes, after a fit of force constants to given forces (18 atoms, 405 three-phonon q-points): 3.9 min on 16 vCPUs (Intel Xeon).", "Together these used 4.6 vCPU-hours."]}}